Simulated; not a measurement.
{"formula": "LaCuGa3", "space_group": "I4mm", "property": "phonon-limited electrical resistivity", "method": {"name": "Harmonic phonons and their coupling to the electrons by linear response in r²SCAN, without spin–orbit coupling, and then the Boltzmann equation, whose result our own script scales to the converged plasma energy", "program": "dft", "known_error": "In our tests it gave 0.35 to 1.6 times the measured resistivities of 37 compounds, and typically 0.85 times."}, "notes": ["The mesh of phonons stands for a supercell 12 Å wide. The electrons' smearing of 0.4 eV, with which the phonons were calculated, can hide a weak charge-density wave. For the sums over the Fermi surface, the phonons and their coupling were interpolated onto a much denser mesh.", "The resistivity that is given without an axis is the inverse of the conductivity's mean over directions, the mean free path is a mean too, and the plasma energy a root mean square.", "In our tests on 20 superconductors, λ in r²SCAN was typically 1.5 times the value inferred from experiment."], "caution": "The crystal's structure or ground state is in some doubt; see the notes after the results.", "structure": {"cell": {"a": 4.275, "c": 10.422}, "sites": [["La", "2a", 0, 0, 0], ["Cu", "2a", 0, 0, 0.3644], ["Ga", "2a", 0, 0, 0.5962], ["Ga", "4b", 0, 0.5, 0.2494]], "relaxed_in": "r²SCAN", "starting_structure": "a measured one from the Crystallography Open Database"}, "values": {"resistivity_300K_microohm_cm": 20, "resistivity_by_axis_300K_microohm_cm": {"a": 17, "c": 29}, "resistivity_rise_300K_percent_per_K": 0.35, "resistivity_77K_microohm_cm": 3.6, "resistivity_of_8nm_wire_along_best_of_three_axes_300K_microohm_cm": 40, "current_weighted_mean_free_path_300K_nm": 9.7, "drude_lifetime_300K_fs": 11, "electronic_thermal_conductivity_by_wiedemann_franz_300K_W_per_m_K": 37, "plasma_energy_eV": 4.7, "plasma_energy_by_axis_eV": {"a": 5.0, "c": 4.0}, "root_mean_square_fermi_speed_1e6_m_per_s": 0.72, "states_of_both_spins_at_fermi_level_per_eV_per_atom": 0.31, "electron_phonon_coupling_lambda": 0.4, "transport_electron_phonon_coupling": 0.39, "phonon_energy_below_which_half_of_the_transport_coupling_lies_meV": 13, "phonon_energy_below_which_half_of_the_resistivity_at_77K_lies_meV": 12}, "ground_state": {"method": "r²SCAN", "program": "dft", "energy_above_hull_meV_per_atom": 0, "magnetic_order": "none"}, "notes_on_the_results": {"notes": ["In μΩ cm, the resistivity is 1207 times the transport coupling, λ_tr, over the square of the plasma energy in eV, times 0.97 for how fully 300 K excites the phonons, and times 0.97 for the rest: the current favours the states that scatter least, and the bands change within kT of the Fermi level. The rise with temperature and the value at 77 K are by Ziman's formula, which at 77 K lay 10 to 80% above the full Boltzmann equation in our tests.", "The wire is a square one along a, the best of three directions at right angles, whose walls scatter every electron diffusely. Wires in other directions may differ: in our two tests on cubic metals, they gave up to 7% more in NiAl, and about twice as much in ReO₃.", "The mean free path isn't scaled to the converged plasma energy, and its convergence with the mesh for the Fermi surface wasn't checked. With an eighth of the points on the mesh for the Fermi surface, the resistivity comes out within 1%, and the wire's differs by 1%. The full mesh's density of states is within 3% of the converged one. There were 2 runs, in which the phonons' mesh, the k-points and the Fermi surface's mesh stood for supercells of the following widths. At 12, 36 and 97 Å, the Fermi surface wasn't well resolved, and λ was 0.43. The run at 12, 36 and 145 Å gave this result. The phonons' own mesh wasn't refined. At q = (0.5, 0, 0.5) in the reciprocal axes of the cell that is given, where a distortion would double the primitive cell, the phonons are merely interpolated, so an instability there could be missed.", "The remaining notes are on the crystal's structure and ground state.", "Learned potentials relaxed some other structures of this formula and put them higher, and DFT didn't calculate them, so one may still be lower."]}, "run_times": {"this_property": ["r²SCAN single point, 2 runs (5 atoms): 8 s (128 k-points) and 14 s (972 k-points) on 4 vCPUs (AMD EPYC).", "r²SCAN relaxation (5 atoms, 400 k-points, 5 steps): 15 s on 4 vCPUs (AMD EPYC).", "r²SCAN DFPT electron–phonon coupling with its ground state, Boltzmann resistivity and Eliashberg equations (5 atoms, 432 k-points, 16-point q-mesh, 8,192-point fine k- and q-mesh): 57 min on 16 vCPUs (AMD EPYC).", "r²SCAN DFPT electron–phonon coupling with its ground state, Boltzmann resistivity and Eliashberg equations (5 atoms, 432 k-points, 16-point q-mesh, 27,648-point fine k- and q-mesh): 50 min on 60 vCPUs (Intel Xeon).", "Together these used 66 vCPU-hours."]}}